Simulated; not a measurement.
{"material": "β-Ga₂O₃/β-Al₀.₇₅Ga₁.₂₅O₃ on β-Al₀.₅Ga₁.₅O₃(−201)", "family": "junctions of β-Ga₂O₃'s alloys", "design": {"substrate": "beta-Al0.5Ga1.5O3", "face": "-201", "first": "beta-Ga2O3", "second": "beta-Al0.75Ga1.25O3"}, "junction": "β-Ga₂O₃/β-Al₀.₇₅Ga₁.₂₅O₃ on β-Al₀.₅Ga₁.₅O₃(−201)", "structure": "β-gallia", "substrate": "β-Al₀.₅Ga₁.₅O₃", "face": "(−201)", "method": {"program": "dft", "version": "0.2.0 for most permittivities and relaxations of superlattices", "settings": "PAW at 520 eV. Each layer is relaxed in r²SCAN as a strained bulk crystal. Its band edges are those of a dielectric-dependent hybrid, which is PBE0 with its share of exact exchange set once to the inverse of the layer's electronic permittivity in r²SCAN. r²SCAN adds the shifts from a finer k-mesh and from spin–orbit coupling. The potentials at the atoms of an r²SCAN superlattice line up the two layers, whose middles are held while the interfaces relax, and the barriers are the mean of its two interfaces'."}, "check_against_measurements": {"summary": "The barrier for electrons was compared with 10 measured junctions of β-(Al,Ga)₂O₃ on β-Ga₂O₃ (Bhuiyan et al., 2020, 2021 and 2023; Wakabayashi et al., 2018), each a valence offset from photoemission plus measured gaps, with up to 52% Al, which was rounded to eighths. Its mean error was 0.07 eV in a value and 0.12 eV in a change between two junctions, but nine of the ten come from one laboratory and are uncertain by 0.15 to 0.2 eV, and four are on (100), which isn't offered here since its calculated value depends by up to 0.2 eV on where the alloy's cell is cut. The barrier for holes, on which the type of alignment rests, failed its check, and the face's effect, alloys with In or more Al, other substrates and the gaps are unchecked.", "properties": {"barrier for electrons": {"bar": "met", "least_change_taken_as_resolved": "0.2 eV"}}, "failed": {"barrier for holes": "an error in a change of 0.133 eV, against a bar of 0.06 and 0.125 for predicting no change"}}, "warnings": "An alloy is one small ordered cell, the interfaces are undoped, and the atoms don't vibrate. Whether a layer could be grown, or would relax its strain, separate or take another structure, is untested.", "definitions": "The barrier for electrons is the second layer's conduction edge less the first's, and that for holes is the first's valence edge less the second's. Of the four methods, the last is the result, and the only one that the check against measurements speaks of. The substrate only sets the lattice in the plane. Strain is positive under tension, against a lattice that in an alloy is interpolated linearly between calculated ones.", "barriers_from_the_first_layer_into_the_second_eV": {"r²SCAN": {"electrons": 0.536, "holes": -0.024}, "HSE06": {"electrons": 0.501, "holes": -0.02}, "dielectric-dependent hybrid": {"electrons": 0.592, "holes": 0.132}, "that hybrid with spin–orbit coupling": {"electrons": 0.592, "holes": 0.131}}, "calculated_alignment": "straddling (type I)", "layers": [{"material": "β-Ga₂O₃", "is_an_ordered_model_of_an_alloy": false, "strains_along_the_cell_vectors_in_the_plane_percent": [-0.94, -1.05], "principal_strains_in_the_plane_percent": [-1.05, -0.94], "strain_along_the_growth_percent": 0.78, "mean_bonds_A": {"Ga–O": 1.989, "Ga–O in tetrahedra": 1.839}, "electronic_permittivity_r2scan": 3.75, "share_of_exact_exchange": 0.266, "orbitals_of_the_edges_r2scan": {"valence": {"O 2p": 0.987, "Ga 3d": 0.007}, "conduction": {"O 2s": 0.321, "O 2p": 0.009, "Ga 4s": 0.655, "Ga 4p": 0.015}}, "gap_eV": {"r²SCAN": 3.104, "HSE06": 4.267, "dielectric-dependent hybrid": 5.163, "that hybrid with spin–orbit coupling": 5.163}, "structure_before_relaxing_A": {"symbols": ["O", "O", "O", "O", "O", "O", "O", "O", "O", "O", "O", "O", "Ga", "Ga", "Ga", "Ga", "Ga", "Ga", "Ga", "Ga"], "cell": [[14.598322, 0.0, 0.0], [0.0, 3.007, 0.0], [3.447268, 0.0, 4.718969]], "positions": [[3.273567, 0.0, 1.024016], [10.572728, 1.5035, 1.024016], [12.947998, 0.0, 1.038173], [5.648837, 1.5035, 1.038173], [8.154294, 0.0, 1.250527], [15.453455, 1.5035, 1.250527], [9.891296, 0.0, 3.468442], [2.592135, 1.5035, 3.468442], [5.097592, 0.0, 3.680796], [12.396753, 1.5035, 3.680796], [14.772023, 0.0, 3.694953], [7.472862, 1.5035, 3.694953], [4.984113, 0.0, 0.028314], [12.283274, 1.5035, 0.028314], [13.061476, 0.0, 4.690655], [5.762315, 1.5035, 4.690655], [14.611671, 0.0, 1.816803], [7.31251, 1.5035, 1.816803], [3.433919, 0.0, 2.902166], [10.73308, 1.5035, 2.902166]]}, "structure_after_relaxing_A": {"symbols": ["O", "O", "O", "O", "O", "O", "O", "O", "O", "O", "O", "O", "Ga", "Ga", "Ga", "Ga", "Ga", "Ga", "Ga", "Ga"], "cell": [[14.598322, 0.0, 0.0], [0.0, 3.007, 0.0], [3.398147, 0.0, 4.727238]], "positions": [[3.260179, 0.0, 1.021296], [10.55934, 1.5035, 1.021296], [12.935562, -0.0, 1.048458], [5.636401, 1.5035, 1.048458], [8.139055, -0.0, 1.249343], [15.438216, 1.5035, 1.249343], [9.857414, 0.0, 3.477895], [2.558253, 1.5035, 3.477895], [5.060907, 0.0, 3.67878], [12.360068, 1.5035, 3.67878], [14.73629, 0.0, 3.705942], [7.437129, 1.5035, 3.705942], [4.998189, 0.0, 0.011187], [12.29735, 1.5035, 0.011187], [12.99828, 0.0, 4.716051], [5.699119, 1.5035, 4.716051], [14.580977, 0.0, 1.84871], [7.281816, 1.5035, 1.84871], [3.415491, -0.0, 2.878528], [10.714652, 1.5035, 2.878528]]}}, {"material": "β-Al₀.₇₅Ga₁.₂₅O₃", "is_an_ordered_model_of_an_alloy": true, "strains_along_the_cell_vectors_in_the_plane_percent": [0.47, 0.53], "principal_strains_in_the_plane_percent": [0.47, 0.53], "strain_along_the_growth_percent": -0.44, "mean_bonds_A": {"Al–O": 1.941, "Ga–O": 1.993, "Ga–O in tetrahedra": 1.846}, "electronic_permittivity_r2scan": 3.46, "share_of_exact_exchange": 0.289, "orbitals_of_the_edges_r2scan": {"valence": {"O 2p": 0.985, "Ga 4p": 0.006}, "conduction": {"O 2s": 0.308, "O 2p": 0.051, "Al 3s": 0.133, "Ga 4s": 0.497, "Ga 4p": 0.009}}, "gap_eV": {"r²SCAN": 3.615, "HSE06": 4.747, "dielectric-dependent hybrid": 5.886, "that hybrid with spin–orbit coupling": 5.886}, "structure_before_relaxing_A": {"symbols": ["O", "O", "O", "O", "O", "O", "O", "O", "O", "O", "O", "O", "Al", "Al", "Al", "Ga", "Ga", "Ga", "Ga", "Ga"], "cell": [[14.598322, 0.0, 0.0], [0.0, 3.007, 0.0], [3.375157, 0.0, 4.619087]], "positions": [[3.257919, 0.0, 1.002342], [10.55708, 1.5035, 1.002342], [12.932133, 0.0, 1.016199], [5.632972, 1.5035, 1.016199], [8.135184, 0.0, 1.224058], [15.434345, 1.5035, 1.224058], [9.838295, 0.0, 3.395029], [2.539134, 1.5035, 3.395029], [5.041345, 0.0, 3.602888], [12.340506, 1.5035, 3.602888], [14.71556, 0.0, 3.616746], [7.416399, 1.5035, 3.616746], [4.98368, 0.0, 0.027715], [12.282841, 1.5035, 0.027715], [12.989798, 0.0, 4.591373], [5.690637, 1.5035, 4.591373], [14.583908, 0.0, 1.778349], [7.284747, 1.5035, 1.778349], [3.38957, 0.0, 2.840739], [10.688731, 1.5035, 2.840739]]}, "structure_after_relaxing_A": {"symbols": ["O", "O", "O", "O", "O", "O", "O", "O", "O", "O", "O", "O", "Al", "Al", "Al", "Ga", "Ga", "Ga", "Ga", "Ga"], "cell": [[14.598322, 0.0, 0.0], [0.0, 3.007, 0.0], [3.415058, 0.0, 4.612644]], "positions": [[3.328462, 0.0, 0.993233], [10.578702, 1.5035, 0.981047], [12.897345, 0.0, 0.970243], [5.665154, 1.5035, 0.954887], [8.207606, 0.0, 1.177965], [15.430975, 1.5035, 1.220233], [9.850158, 0.0, 3.424183], [2.494561, 1.5035, 3.435437], [5.063284, 0.0, 3.584843], [12.397115, 1.5035, 3.642014], [14.714795, 0.0, 3.648268], [7.4949, 1.5035, 3.616938], [5.005719, 0.0, 0.009208], [12.242023, 1.5035, 0.017393], [13.047131, 0.0, 4.607022], [5.741667, 1.5035, 4.597], [14.538787, 0.0, 1.785856], [7.316976, 1.5035, 1.753295], [3.381031, 0.0, 2.857391], [10.737408, 1.5035, 2.849987]]}}], "superlattice": {"thicknesses_A": {"β-Al₀.₇₅Ga₁.₂₅O₃": 13.8, "β-Ga₂O₃": 14.2}, "atoms_held": [1, 4, 7, 10, 13, 16, 19, 22, 25, 28, 31, 34, 37, 40, 43, 46, 49, 52, 55, 58, 61, 64, 67, 70, 73, 76, 79, 82, 85, 88, 91, 94, 97, 100, 103, 106, 109, 112, 115, 118], "structure_before_relaxing_A": {"symbols": ["O", "O", "O", "O", "O", "O", "O", "O", "O", "O", "O", "O", "O", "O", "O", "O", "O", "O", "O", "O", "O", "O", "O", "O", "O", "O", "O", "O", "O", "O", "O", "O", "O", "O", "O", "O", "Al", "Al", "Al", "Al", "Al", "Al", "Al", "Al", "Al", "Ga", "Ga", "Ga", "Ga", "Ga", "Ga", "Ga", "Ga", "Ga", "Ga", "Ga", "Ga", "Ga", "Ga", "Ga", "O", "O", "O", "O", "O", "O", "O", "O", "O", "O", "O", "O", "O", "O", "O", "O", "O", "O", "O", "O", "O", "O", "O", "O", "O", "O", "O", "O", "O", "O", "O", "O", "O", "O", "O", "O", "Ga", "Ga", "Ga", "Ga", "Ga", "Ga", "Ga", "Ga", "Ga", "Ga", "Ga", "Ga", "Ga", "Ga", "Ga", "Ga", "Ga", "Ga", "Ga", "Ga", "Ga", "Ga", "Ga", "Ga"], "cell": [[14.598322, 0.0, 0.0], [0.0, 3.007, 0.0], [5.841293, 0.0, 28.019646]], "positions": [[3.328462, 0.0, 0.993233], [6.74352, 0.0, 5.605877], [10.158578, 0.0, 10.218521], [10.578702, 1.5035, 0.981047], [13.99376, 1.5035, 5.593691], [2.810496, 1.5035, 10.206335], [12.897345, 0.0, 0.970243], [1.714081, 0.0, 5.582887], [5.129139, 0.0, 10.195531], [5.665154, 1.5035, 0.954887], [9.080212, 1.5035, 5.567531], [12.49527, 1.5035, 10.180175], [8.207606, 0.0, 1.177965], [11.622664, 0.0, 5.790609], [15.037722, 0.0, 10.403253], [0.832653, 1.5035, 1.220233], [4.247711, 1.5035, 5.832877], [7.662769, 1.5035, 10.445521], [9.850158, 0.0, 3.424183], [13.265216, 0.0, 8.036827], [16.680274, 0.0, 12.649471], [2.494561, 1.5035, 3.435437], [5.909619, 1.5035, 8.048081], [9.324677, 1.5035, 12.660725], [5.063284, 0.0, 3.584843], [8.478342, 0.0, 8.197487], [11.8934, 0.0, 12.810131], [12.397115, 1.5035, 3.642014], [15.812173, 1.5035, 8.254658], [4.628909, 1.5035, 12.867302], [14.714795, 0.0, 3.648268], [3.531531, 0.0, 8.260912], [6.946589, 0.0, 12.873556], [7.4949, 1.5035, 3.616938], [10.909958, 1.5035, 8.229582], [14.325016, 1.5035, 12.842226], [5.005719, 0.0, 0.009208], [8.420777, 0.0, 4.621852], [11.835835, 0.0, 9.234496], [12.242023, 1.5035, 0.017393], [1.058759, 1.5035, 4.630037], [4.473817, 1.5035, 9.242681], [13.047131, 0.0, 4.607022], [16.462189, 0.0, 9.219666], [5.278925, 0.0, 13.83231], [5.741667, 1.5035, 4.597], [9.156725, 1.5035, 9.209644], [12.571783, 1.5035, 13.822288], [14.538787, 0.0, 1.785856], [3.355523, 0.0, 6.3985], [6.770581, 0.0, 11.011144], [7.316976, 1.5035, 1.753295], [10.732034, 1.5035, 6.365939], [14.147092, 1.5035, 10.978583], [3.381031, 0.0, 2.857391], [6.796089, 0.0, 7.470035], [10.211147, 0.0, 12.082679], [10.737408, 1.5035, 2.849987], [14.152466, 1.5035, 7.462631], [2.969202, 1.5035, 12.075275], [13.505353, 0.0, 14.859228], [16.9035, 0.0, 19.586466], [5.703325, 0.0, 24.313704], [6.206192, 1.5035, 14.859228], [9.604339, 1.5035, 19.586466], [13.002486, 1.5035, 24.313704], [8.582414, 0.0, 14.88639], [11.980561, 0.0, 19.613628], [15.378708, 0.0, 24.340866], [15.881575, 1.5035, 14.88639], [4.6814, 1.5035, 19.613628], [8.079547, 1.5035, 24.340866], [3.785907, 0.0, 15.087275], [7.184054, 0.0, 19.814513], [10.582201, 0.0, 24.541751], [11.085068, 1.5035, 15.087275], [14.483215, 1.5035, 19.814513], [17.881362, 1.5035, 24.541751], [5.504266, 0.0, 17.315827], [8.902413, 0.0, 22.043065], [12.30056, 0.0, 26.770303], [12.803427, 1.5035, 17.315827], [16.201574, 1.5035, 22.043065], [19.599721, 1.5035, 26.770303], [15.306081, 0.0, 17.516712], [18.704228, 0.0, 22.24395], [7.504053, 0.0, 26.971188], [8.00692, 1.5035, 17.516712], [11.405067, 1.5035, 22.24395], [14.803214, 1.5035, 26.971188], [10.383142, 0.0, 17.543874], [13.781289, 0.0, 22.271112], [17.179436, 0.0, 26.99835], [17.682303, 1.5035, 17.543874], [6.482128, 1.5035, 22.271112], [9.880275, 1.5035, 26.99835], [15.243363, 0.0, 13.849119], [4.043188, 0.0, 18.576357], [7.441335, 0.0, 23.303595], [7.944202, 1.5035, 13.849119], [11.342349, 1.5035, 18.576357], [14.740496, 1.5035, 23.303595], [8.645132, 0.0, 18.553983], [12.043279, 0.0, 23.281221], [15.441426, 0.0, 28.008459], [15.944293, 1.5035, 18.553983], [19.34244, 1.5035, 23.281221], [8.142265, 1.5035, 28.008459], [10.227829, 0.0, 15.686642], [13.625976, 0.0, 20.41388], [17.024123, 0.0, 25.141118], [17.52699, 1.5035, 15.686642], [6.326815, 1.5035, 20.41388], [9.724962, 1.5035, 25.141118], [13.660665, 0.0, 16.71646], [17.058812, 0.0, 21.443698], [5.858637, 0.0, 26.170936], [6.361504, 1.5035, 16.71646], [9.759651, 1.5035, 21.443698], [13.157798, 1.5035, 26.170936]]}, "structure_after_relaxing_A": {"symbols": ["O", "O", "O", "O", "O", "O", "O", "O", "O", "O", "O", "O", "O", "O", "O", "O", "O", "O", "O", "O", "O", "O", "O", "O", "O", "O", "O", "O", "O", "O", "O", "O", "O", "O", "O", "O", "Al", "Al", "Al", "Al", "Al", "Al", "Al", "Al", "Al", "Ga", "Ga", "Ga", "Ga", "Ga", "Ga", "Ga", "Ga", "Ga", "Ga", "Ga", "Ga", "Ga", "Ga", "Ga", "O", "O", "O", "O", "O", "O", "O", "O", "O", "O", "O", "O", "O", "O", "O", "O", "O", "O", "O", "O", "O", "O", "O", "O", "O", "O", "O", "O", "O", "O", "O", "O", "O", "O", "O", "O", "Ga", "Ga", "Ga", "Ga", "Ga", "Ga", "Ga", "Ga", "Ga", "Ga", "Ga", "Ga", "Ga", "Ga", "Ga", "Ga", "Ga", "Ga", "Ga", "Ga", "Ga", "Ga", "Ga", "Ga"], "cell": [[14.598322, 0.0, 0.0], [0.0, 3.007, 0.0], [5.841293, 0.0, 28.019646]], "positions": [[3.319817, -0.0, 0.97279], [6.74352, 0.0, 5.605877], [10.162054, 0.0, 10.208442], [10.633495, 1.5035, 0.969968], [13.99376, 1.5035, 5.593691], [2.812428, 1.5035, 10.196896], [12.935288, 0.0, 0.936041], [1.714081, 0.0, 5.582887], [5.123973, -0.0, 10.200263], [5.643792, 1.5035, 0.932577], [9.080212, 1.5035, 5.567531], [12.490228, 1.5035, 10.179117], [8.156502, -0.0, 1.190473], [11.622664, 0.0, 5.790609], [15.037688, -0.0, 10.406792], [0.849908, 1.5035, 1.210053], [4.247711, 1.5035, 5.832877], [7.662827, 1.5035, 10.452084], [9.847279, -0.0, 3.413162], [13.265216, 0.0, 8.036827], [16.721547, 0.0, 12.630653], [2.497956, 1.5035, 3.432101], [5.909619, 1.5035, 8.048081], [9.370214, 1.5035, 12.639608], [5.062133, -0.0, 3.57573], [8.478342, 0.0, 8.197487], [11.901292, 0.0, 12.831984], [12.396597, 1.5035, 3.640955], [15.812173, 1.5035, 8.254658], [4.61759, 1.5035, 12.903482], [14.716884, 0.0, 3.64323], [3.531531, 0.0, 8.260912], [6.901124, -0.0, 12.878534], [7.488142, 1.5035, 3.622479], [10.909958, 1.5035, 8.229582], [14.287079, 1.5035, 12.839054], [4.993557, -0.0, -0.015452], [8.420777, 0.0, 4.621852], [11.834665, -0.0, 9.227936], [12.290108, 1.5035, -0.021093], [1.058759, 1.5035, 4.630037], [4.473479, 1.5035, 9.238078], [13.04679, -0.0, 4.60244], [16.462189, 0.0, 9.219666], [5.248347, -0.0, 13.870831], [5.737484, 1.5035, 4.596251], [9.156725, 1.5035, 9.209644], [12.555087, 1.5035, 13.857906], [14.558215, 0.0, 1.776026], [3.355523, 0.0, 6.3985], [6.767134, -0.0, 11.016408], [7.276059, 1.5035, 1.763424], [10.732034, 1.5035, 6.365939], [14.141565, 1.5035, 10.977599], [3.378534, -0.0, 2.838274], [6.796089, 0.0, 7.470035], [10.247068, 0.0, 12.067214], [10.740069, 1.5035, 2.840174], [14.152466, 1.5035, 7.462631], [2.996216, 1.5035, 12.058526], [13.514245, 0.0, 14.880144], [16.9035, 0.0, 19.586466], [5.699884, -0.0, 24.323718], [6.15613, 1.5035, 14.870798], [9.604339, 1.5035, 19.586466], [12.998914, 1.5035, 24.324236], [8.549927, -0.0, 14.916595], [11.980561, 0.0, 19.613628], [15.383224, 0.0, 24.337754], [15.903817, 1.5035, 14.904677], [4.6814, 1.5035, 19.613628], [8.084145, 1.5035, 24.340884], [3.834372, 0.0, 15.075355], [7.184054, 0.0, 19.814513], [10.580796, -0.0, 24.537339], [11.070927, 1.5035, 15.099382], [14.483215, 1.5035, 19.814513], [17.881438, 1.5035, 24.53689], [5.508649, 0.0, 17.327327], [8.902413, 0.0, 22.043065], [12.25532, -0.0, 26.788458], [12.80155, 1.5035, 17.320342], [16.201574, 1.5035, 22.043065], [19.555293, 1.5035, 26.790965], [15.308817, 0.0, 17.525005], [18.704228, 0.0, 22.24395], [7.495843, -0.0, 26.950351], [8.009143, 1.5035, 17.516601], [11.405067, 1.5035, 22.24395], [14.805853, 1.5035, 26.943129], [10.382024, -0.0, 17.549351], [13.781289, 0.0, 22.271112], [17.220187, 0.0, 26.994737], [17.68924, 1.5035, 17.537507], [6.482128, 1.5035, 22.271112], [9.915079, 1.5035, 27.000365], [15.253321, 0.0, 13.8732], [4.043188, 0.0, 18.576357], [7.442395, 0.0, 23.309674], [7.899225, 1.5035, 13.886825], [11.342349, 1.5035, 18.576357], [14.739913, 1.5035, 23.309074], [8.645055, -0.0, 18.55802], [12.043279, 0.0, 23.281221], [15.469126, 0.0, 27.972774], [15.948655, 1.5035, 18.555557], [19.34244, 1.5035, 23.281221], [8.159138, 1.5035, 27.973639], [10.21021, -0.0, 15.696867], [13.625976, 0.0, 20.41388], [17.027221, 0.0, 25.137972], [17.565563, 1.5035, 15.676373], [6.326815, 1.5035, 20.41388], [9.729727, 1.5035, 25.141334], [13.663779, 0.0, 16.736047], [17.058812, 0.0, 21.443698], [5.823384, -0.0, 26.186436], [6.360174, 1.5035, 16.725067], [9.759651, 1.5035, 21.443698], [13.128125, 1.5035, 26.188985]]}}, "run_times": ["r²SCAN relaxation of a strained layer in the DFT code, 2 runs (20 atoms): 33 to 38 s each on 16 vCPUs (AMD EPYC, Intel Xeon).", "r²SCAN bands and permittivity of a strained layer in the DFT code, 2 runs (20 atoms): 43 to 75 s each on 16 vCPUs (AMD EPYC).", "r²SCAN, HSE06, dielectric-dependent hybrid and spin–orbit levels of a strained layer in the DFT code, 2 runs (20 atoms): 51 to 82 s each on 16 vCPUs (AMD EPYC, Intel Xeon).", "r²SCAN relaxation of the superlattice (120 atoms): 80 s on 16 vCPUs (Intel Xeon)."]}